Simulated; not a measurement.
{"formula": "Rb2SrNiF6", "space_group": "Fm-3m", "property": "refractive index and optical absorption", "method": {"name": "r²SCAN+U by independent particles, moved to HSE06's gap, without excitons, local fields, phonons or spin–orbit coupling", "program": "dft", "known_error": "We have no test on magnets, and in our tests on 54 other crystals with direct gaps over 1.2 eV, it missed the refractive index measured below the gap by 3% on average."}, "notes": ["In a magnet one shift for all transitions is crude, and those within an ion's own shell, which colour many such crystals, are missing.", "The onsets share the error of HSE06's gap. In our tests on 44 magnetic insulators of 3d metals, HSE06 missed the measured gap, mostly an edge of absorption, by 0.7 eV on average, and was usually too wide.", "The remaining notes are on the crystal's structure and ground state.", "In our tests on five chlorides and bromides, the gap in r²SCAN with a U was up to 1.5 eV too narrow. We have tested no fluoride, whose gap may be several eV too narrow.", "r²SCAN+U can choose the wrong magnetic order, or give one to a crystal that really has none."], "caution": "The crystal's structure or ground state is in some doubt; see the notes after the results.", "values": {"refractive_index_at_long_wavelengths": 1.48, "electronic_permittivity": 2.19, "refractive_index_at_589_nm": 1.49, "abbe_number": 88, "onset_of_direct_absorption_at_1_per_μm_eV": 6.78, "onset_above_band_gap_eV": 0.26, "onset_of_direct_absorption_at_10_per_μm_eV": 6.82, "direct_absorption_at_589_nm_per_μm": 0, "efficiency_of_an_ideal_solar_cell_0.5_μm_thick_by_direct_absorption_percent": 0.0}, "structure": {"cell": {"a": 8.747}, "sites": [["Rb", "8c", 0.25, 0.25, 0.25], ["Sr", "4a", 0, 0, 0], ["Ni", "4b", 0.5, 0.5, 0.5], ["F", "24e", 0.2699, 0, 0]], "relaxed_in": "r²SCAN+U (U = 2.4 eV on Ni)", "starting_structure": "a calculated one from the Alexandria database"}, "ground_state": {"method": "r²SCAN+U", "program": "dft", "energy_above_hull_meV_per_atom": 39, "magnetic_order": "antiferromagnetic", "kind_of_order_is_decided_in_this_method": false}, "notes_on_the_results": {"notes": ["Every transition is moved up by 0.94 eV, which makes the least direct gap 6.56 eV, as in HSE06. The band gap in HSE06 is 6.52 eV, and without phonons nothing is absorbed between the two.", "The transition across r²SCAN+U's least direct gap is forbidden or nearly so: its Kane energy 2|p|²/m is under 0.01 eV. The first transition at that point whose mean Kane energy is 1 eV or more lies 3.02 eV higher.", "Up to 14 eV, the mean ε₂, smoothed by 0.1 eV, has peaks of 0.14 at 6.8 eV, 0.92 at 8.5 eV, 1.9 at 9.6 eV and 2.8 at 11.6 eV.", "The remaining notes are on the crystal's structure and ground state.", "The magnetic order is undecided, since the lowest states are too close to rank with confidence.", "The gap depends on the order: in r²SCAN+U and on the same k-points, another state, with a net moment of 2.0 μB per formula unit, has a gap that is 0.10 eV narrower."]}, "run_times": {"this_property": ["HSE06 single point with band energies (20 atoms, 25 k-points, bands at 4 k-points, spin-polarised): 74 s on 16 vCPUs (Intel Xeon).", "r²SCAN+U single point with independent-particle optics (20 atoms, 108 k-points, 181 bands, k·p interpolation between the k-points, spin-polarised): 38 s on 16 vCPUs (AMD EPYC).", "r²SCAN+U single point with independent-particle optics (20 atoms, 108 k-points, 1 k-point for the optics, 66 empty bands, spin-polarised): 24 s on 16 vCPUs (Intel Xeon).", "Together these used 36 vCPU-minutes."]}}